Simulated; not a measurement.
{"formula": "C22H16Cl4CuS18", "space_group": "P-1", "property": "refractive index and optical absorption", "method": {"name": "r²SCAN+rVV10 by independent particles, moved to HSE06's gap, without excitons, local fields, phonons or spin–orbit coupling", "program": "dft", "known_error": "We have no test on magnets, and in our tests on 54 other crystals with direct gaps over 1.2 eV, it missed the refractive index measured below the gap by 3% on average."}, "notes": ["In a magnet one shift for all transitions is crude, and those within an ion's own shell, which colour many such crystals, are missing. Local fields, which are strong in a molecule or a molecular ion, would lower the index most along its bonds, and can halve the birefringence.", "The onsets share the error of HSE06's gap. In our tests on 44 magnetic insulators of 3d metals, HSE06 missed the measured gap, mostly an edge of absorption, by 0.7 eV on average, and was usually too wide.", "Coordinates of k are in the reciprocal axes of the conventional cell.", "The remaining notes are on the crystal's structure and ground state.", "r²SCAN binds monovalent Cu in halides too weakly against divalent Cu and the metal, by 0.3 to 0.5 eV for each Cu atom in our tests against measurement. So it makes the real CuCl, CuBr and CuI unstable, and halides with less Cu too stable.", "Without a U, the gap in r²SCAN+rVV10 of a compound with moments on an open d shell can be several times too narrow.", "r²SCAN+rVV10 can choose the wrong magnetic order, or give one to a crystal that really has none."], "caution": "The crystal's structure or ground state is in some doubt; see the notes after the results.", "values": {"refractive_index_at_long_wavelengths": 2.59, "electronic_permittivity": 6.72, "refractive_index_at_589_nm": 2.04, "refractive_index_at_589_nm_by_polarisation": {"nearly perpendicular to the ab plane": 1.42, "at 35° from b": 1.82, "at 14° from a": 2.68}, "birefringence_at_long_wavelengths": 0.594, "birefringence_at_589_nm": 1.26, "abbe_number": null, "onset_of_direct_absorption_at_1_per_μm_eV": 0.83, "onset_above_band_gap_eV": 0.0, "onset_of_direct_absorption_at_10_per_μm_eV": 0.85, "direct_absorption_at_589_nm_per_μm": 5.4, "efficiency_of_an_ideal_solar_cell_0.5_μm_thick_by_direct_absorption_percent": 25.4}, "structure": {"cell": {"a": 7.72, "b": 9.305, "c": 13.94, "alpha": 71.65, "beta": 84.93, "gamma": 69.81}, "sites": [["Cu", "1a", 0, 0, 0], ["C", "2i", 0.0095, 0.9983, 0.362], ["C", "2i", 0.0421, 0.4676, 0.1258], ["C", "2i", 0.1395, 0.8789, 0.4322], ["C", "2i", 0.141, 0.7421, 0.7812], ["C", "2i", 0.2691, 0.8195, 0.7574], ["C", "2i", 0.3303, 0.6211, 0.5678], ["C", "2i", 0.3439, 0.2189, 0.775], ["C", "2i", 0.3723, 0.473, 0.6449], ["C", "2i", 0.4192, 0.7685, 0.9422], ["C", "2i", 0.4481, 0.7134, 0.5381], ["C", "2i", 0.4866, 0.7814, 0.2103], ["H", "2i", 0.0222, 0.5881, 0.0744], ["H", "2i", 0.0848, 0.4626, 0.1996], ["H", "2i", 0.1419, 0.3761, 0.0968], ["H", "2i", 0.2781, 0.1345, 0.8189], ["H", "2i", 0.32, 0.7081, 0.9754], ["H", "2i", 0.3661, 0.8945, 0.9392], ["H", "2i", 0.386, 0.8737, 0.154], ["H", "2i", 0.4531, 0.2896, 0.0127], ["S", "2i", 0.0654, 0.1621, 0.2861], ["S", "2i", 0.1127, 0.7018, 0.507], ["S", "2i", 0.1807, 0.556, 0.8699], ["S", "2i", 0.2068, 0.9993, 0.66], ["S", "2i", 0.2123, 0.3773, 0.6797], ["S", "2i", 0.3407, 0.329, 0.4183], ["S", "2i", 0.3485, 0.8989, 0.447], ["S", "2i", 0.4228, 0.6227, 0.2863], ["S", "2i", 0.4845, 0.7472, 0.8174], ["Cl", "2i", 0.0577, 0.8318, 0.1603], ["Cl", "2i", 0.1858, 0.128, 0.0284]], "relaxed_in": "r²SCAN+rVV10", "starting_structure": "a measured one from the Crystallography Open Database"}, "ground_state": {"method": "r²SCAN+rVV10", "program": "dft", "energy_above_hull_meV_per_atom": 200, "magnetic_order": "ferromagnetic", "kind_of_order_is_decided_in_this_method": false}, "notes_on_the_results": {"notes": ["Every transition is moved up by 0.19 eV, which makes the least direct gap 0.83 eV, as in HSE06. That is also its band gap.", "The transition across r²SCAN+rVV10's least direct gap, at the zone-boundary point k = (0, 0.5, 0.5), is weak: its Kane energy 2|p|²/m is 0.37 eV, as a mean over polarisations. That is summed over the 2 transitions within about 0.03 eV of the lowest. The first transition at that point whose mean Kane energy is 1 eV or more lies 0.37 eV higher. But absorption is strong just above that gap, so the transition across the least direct gap doesn't describe the edge.", "The polarisations' onsets lie close together: their spread, from where one reaches 1 per μm to where all do, is 0.05 eV.", "Up to 8 eV, the mean ε₂, smoothed by 0.1 eV, has 7 peaks, of which the lowest in energy and the most prominent are 5.1 at 0.9 eV, 5.2 at 1.3 eV, 2.4 at 2.5 eV and 3.3 at 4.1 eV.", "Light of 589 nm lies above the direct gap, so the index there is the real part of a complex one, which we haven't tested and which can change fast with the wavelength. The mean index doesn't rise from 656 nm to 486, where it is 2.11 and 1.99, so it has no Abbe number.", "Sunlight (AM1.5G) offers 52.9 mA/cm² above the band gap of 0.83 eV, of which a film 500 nm thick on a mirror, with no reflection at its front, absorbs 50.6. With only the radiative loss of a perfect absorber with that gap, a film's efficiency would be 25.4%.", "The remaining notes are on the crystal's structure and ground state.", "The magnetic order is undecided, since the lowest states are too close to rank with confidence. The spins lie 7.7 Å or more apart and hardly couple, so they would be paramagnetic at all but the lowest temperatures."]}, "run_times": {"this_property": ["HSE06 single point with band energies, 2 runs (61 atoms, 8 k-points, bands at 6 k-points, spin-polarised): 84 s to 2.1 min each on 32 vCPUs (Intel Xeon).", "PBEsol+U single point, 2 runs (61 atoms, 4 k-points, spin-polarised): 44 to 56 s each on 4 vCPUs (Intel Xeon).", "PBEsol+U search for the lowest filling of the orbitals (61 atoms, 4 k-points, spin-polarised, light settings): 57 s on 4 vCPUs (Intel Xeon).", "r²SCAN+rVV10 single point with independent-particle optics (61 atoms, 64 k-points, 317 bands, k·p interpolation between the k-points, spin-polarised): 7.5 min on 16 vCPUs (Intel Xeon).", "r²SCAN+rVV10 single point with independent-particle optics (61 atoms, 64 k-points, 1 k-point for the optics, 78 empty bands, spin-polarised): 3.2 min on 16 vCPUs (AMD EPYC).", "Together these used 4.9 vCPU-hours."]}}